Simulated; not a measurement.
{"formula": "Ta4Nb3Ru", "space_group": "P4/mmm", "property": "orbital make-up of the electronic states", "method": {"name": "r²SCAN, with Löwdin's projections of the states", "program": "our DFT code", "known_error": "In our tests on 61 crystals, our DFT code and VASP agreed within 0.05 eV on a centre and 1 point on a share nine times in ten, but another choice of orbitals often changes a share by 10 to 60% of itself, and typically moves a centre by 0.1 eV, or by 0.3 for an early metal's d and 0.7 for a metal's p."}, "notes": ["Our DFT code projects the states on free atoms' orbitals, made orthogonal by Löwdin's method, and our own script averages over energy, so counts and shares are approximate.", "A shell's centre is the mean energy of the middle 80% of its filled states, over all its element's atoms, and its marks are the means around their 10% and 90% points. Its count includes its share of the bonds, so a formally empty shell has one too.", "Energies are from the Fermi level, and states are counted down to −12 eV, or −17 for Ta 5d and Nb 4d. A shell may have gaps between its marks, so its centre is a mean and needn't be a level. Weight in a distant band can pull a mark far out, and the centre too.", "Densities of states are of both spins, and are converged to about 5%, except beside narrow peaks and in dips. Those at the Fermi level are averaged over about 0.1 eV, so beside a steep edge they take in its tail.", "The rest of the states lies in shells that aren't named, such as most elements' outer s, or in no orbital, as between the atoms. Most metals' empty p shells aren't projected on, so their neighbours' counts and shares take in part of that weight.", "These states are calculated without spin–orbit coupling, which would split Ta 5d."], "values": {"filled_shells": {"Ta 5d": {"electrons_per_atom": 3.9, "centre_eV": -2.02, "lower_mark_eV": -4.1, "upper_mark_eV": -0.4}, "Nb 4d": {"electrons_per_atom": 4.3, "centre_eV": -1.8, "lower_mark_eV": -3.8, "upper_mark_eV": -0.4}, "Ru 4d": {"electrons_per_atom": 7.3, "centre_eV": -3.12, "lower_mark_eV": -4.7, "upper_mark_eV": -1.3}}, "states_at_the_fermi_level_per_eV_per_atom": 0.93, "mean_states_per_eV_per_atom_in_ranges_from_the_fermi_level": {"−1.5 to 0 eV": 1.22, "−0.3 to 0 eV": 1.05, "0 to 0.3 eV": 0.78, "0 to 1.5 eV": 0.76}, "shares_at_the_fermi_level_percent": {"Ta 5d": 41, "Nb 4d": 38, "Ru 4d": 6, "the rest": 15}, "states_at_the_fermi_level_per_eV_per_atom_of_its_element": {"Ta 5d": 0.76, "Nb 4d": 0.94, "Ru 4d": 0.47}}, "structure": {"cell": {"a": 3.241, "c": 13.214}, "sites": [["Ta", "2g", 0, 0, 0.1292], ["Ta", "2g", 0, 0, 0.3811], ["Nb", "1c", 0.5, 0.5, 0], ["Nb", "2h", 0.5, 0.5, 0.2539], ["Ru", "1d", 0.5, 0.5, 0.5]], "relaxed_in": "r²SCAN", "starting_structure": "a calculated one from the Alexandria database"}, "ground_state": {"method": "r²SCAN", "program": "our DFT code", "energy_above_hull_meV_per_atom": 39, "magnetic_order": "none"}, "notes_on_the_results": {"notes": ["Within 1.5 eV of the Fermi level the density of states, per eV and atom and averaged over about 0.1 eV, is highest (1.38) at −1.30 eV. Within 1.5 eV of the Fermi level it is lowest (0.52) at +0.75 eV."]}, "run_times": {"this_property": ["Our DFT code, r²SCAN single point with density of states (8 atoms, 363 k-points, 2,000-point k-mesh for the density of states): 33 s on 4 vCPUs (AMD EPYC)."]}}